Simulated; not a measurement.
{"formula": "SrRhIrSi2", "space_group": "I-4m2", "property": "orbital make-up of the electronic states", "method": {"name": "r²SCAN, with Löwdin's projections of the states", "program": "our DFT code", "known_error": "In our tests on 61 crystals, our DFT code and VASP agreed within 0.05 eV on a centre and 1 point on a share nine times in ten, but another choice of orbitals often changes a share by 10 to 60% of itself, and typically moves a centre by 0.1 eV, or by 0.3 for an early metal's d and 0.7 for a metal's p."}, "notes": ["Our DFT code projects the states on free atoms' orbitals, made orthogonal by Löwdin's method, and our own script averages over energy, so counts and shares are approximate.", "A shell's centre is the mean energy of the middle 80% of its filled states, over all its element's atoms, and its marks are the means around their 10% and 90% points. Its count includes its share of the bonds, so a formally empty shell has one too.", "Energies are from the Fermi level, and states are counted down to −12 eV, or −17 for Si 3p. A shell may have gaps between its marks, so its centre is a mean and needn't be a level. Weight in a distant band can pull a mark far out, and the centre too.", "Densities of states are of both spins, and are converged to about 5%, except beside narrow peaks and in dips. Those at the Fermi level are averaged over about 0.1 eV, so beside a steep edge they take in its tail.", "The rest of the states lies in shells that aren't named, such as most elements' outer s, or in no orbital, as between the atoms. Most metals' empty p shells aren't projected on, so their neighbours' counts and shares take in part of that weight.", "The empty d shell of Sr is projected on for the shares, and not for the counts.", "The d shell of Sr is wide enough to take in part of the neighbours' states, so its weight at the Fermi level can be too high.", "These states are calculated without spin–orbit coupling, which would split Ir 5d."], "structure": {"cell": {"a": 4.122, "c": 10.535}, "sites": [["Sr", "2a", 0, 0, 0], ["Rh", "2c", 0, 0.5, 0.25], ["Ir", "2d", 0, 0.5, 0.75], ["Si", "4e", 0, 0, 0.3648]], "relaxed_in": "r²SCAN", "starting_structure": "a calculated one from the Open Quantum Materials Database"}, "values": {"filled_shells": {"Rh 4d": {"electrons_per_atom": 8.5, "centre_eV": -3.4, "lower_mark_eV": -5.8, "upper_mark_eV": -1.7}, "Ir 5d": {"electrons_per_atom": 8.2, "centre_eV": -3.62, "lower_mark_eV": -6.0, "upper_mark_eV": -1.7}, "Si 3p": {"electrons_per_atom": 2.9, "centre_eV": -3.86, "lower_mark_eV": -6.2, "upper_mark_eV": -1.0}}, "states_at_the_fermi_level_per_eV_per_atom": 0.24, "mean_states_per_eV_per_atom_in_ranges_from_the_fermi_level": {"−1.5 to 0 eV": 0.33, "−0.3 to 0 eV": 0.24, "0 to 0.3 eV": 0.27, "0 to 1.5 eV": 0.49}, "shares_at_the_fermi_level_percent": {"Si 3p": 31, "Sr 4d": 19, "Ir 5d": 16, "Rh 4d": 16, "the rest": 18}, "states_at_the_fermi_level_per_eV_per_atom_of_its_element": {"Sr 4d": 0.23, "Rh 4d": 0.19, "Ir 5d": 0.2, "Si 3p": 0.18}}, "ground_state": {"method": "r²SCAN", "program": "our DFT code", "energy_above_hull_meV_per_atom": 0, "magnetic_order": "none"}, "notes_on_the_results": {"notes": ["Within 1.5 eV of the Fermi level the density of states, per eV and atom and averaged over about 0.1 eV, is highest (0.63) at +1.35 eV. Within 1.5 eV of the Fermi level it is lowest (0.23) at −1.40 eV."]}, "run_times": {"this_property": ["Our DFT code, r²SCAN single point with density of states, 2 runs (5 atoms, 9×9×9 k-mesh, 17×17×17 k-mesh for the density of states): 51 to 55 s each on 4 vCPUs (AMD EPYC).", "Of these, the runs added for the analysis of the shells (methods run: r²SCAN) used 3.4 vCPU-minutes.", "Of these, the runs added for the analysis of the Fermi level (methods run: r²SCAN) used 3.7 vCPU-minutes.", "A calculation may also rest on runs that weren't added for it."]}}